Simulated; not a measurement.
{"formula": "Fr2GeS3", "space_group": "C2/m", "property": "refractive index and optical absorption", "method": {"name": "r²SCAN+rVV10 by independent particles, moved to HSE06's gap, without excitons, local fields, phonons or spin–orbit coupling", "program": "dft", "known_error": "In our tests on 54 crystals with direct gaps over 1.2 eV, it missed the refractive index measured below the gap by 3% on average, while Abbe numbers were about a quarter too high, and absorption near the edge was often only half the measured."}, "notes": ["The onsets share the error of HSE06's gap. In our tests on 150 semiconductors to which it gave 1 to 4 eV, HSE06 missed the measured gap by 0.3 eV on average, and was up to about 1 eV too narrow in ionic ones.", "Coordinates of k are in the reciprocal axes of the conventional cell.", "The remaining notes are on the crystal's structure and ground state.", "Rough estimates, from structures that learned potentials relaxed, put some other structures of this formula higher, and DFT didn't calculate them.", "Nearly all the compounds of Fr from which the hull is built are copies of like elements' compounds, so a missing competing phase is likelier than usual.", "The gap in r²SCAN+rVV10 is typically 20 to 30% too narrow, by our tests."], "structure": {"cell": {"a": 13.885, "b": 7.286, "c": 10.062, "beta": 124.57}, "sites": [["Fr", "4i", 0.0784, 0, 0.3561], ["Fr", "4i", 0.2988, 0, 0.1832], ["Ge", "4i", 0.3861, 0, 0.8208], ["S", "4g", 0, 0.2703, 0], ["S", "4i", 0.2144, 0, 0.7763], ["S", "4i", 0.3917, 0, 0.6108]], "relaxed_in": "r²SCAN+rVV10", "starting_structure": "a guess, made by putting other elements into another crystal's structure, with its cell estimated from like compounds, by learned potentials and a fit to DFT's volumes"}, "values": {"refractive_index_at_long_wavelengths": 1.98, "electronic_permittivity": 3.91, "refractive_index_at_589_nm": 2.04, "refractive_index_at_589_nm_by_polarisation": {"along b": 1.96, "at 18° from a": 2.07, "at 53° from c": 2.1}, "birefringence_at_long_wavelengths": 0.115, "birefringence_at_589_nm": 0.137, "abbe_number": 21, "onset_of_direct_absorption_at_1_per_μm_eV": 3.73, "onset_above_band_gap_eV": 0.24, "onset_of_direct_absorption_at_10_per_μm_eV": 4.25, "direct_absorption_at_589_nm_per_μm": 0, "efficiency_of_an_ideal_solar_cell_0.5_μm_thick_by_direct_absorption_percent": 0.5}, "ground_state": {"method": "r²SCAN+rVV10", "program": "dft", "energy_above_hull_meV_per_atom": 0, "magnetic_order": "none"}, "notes_on_the_results": {"notes": ["Every transition is moved up by 0.75 eV, which makes the least direct gap 3.60 eV, as in HSE06. The band gap in HSE06 is 3.49 eV, and without phonons nothing is absorbed between the two.", "The transition across r²SCAN+rVV10's least direct gap, at the zone-boundary point k = (1, 0, −0.5), is forbidden or nearly so: its Kane energy 2|p|²/m is under 0.01 eV. The first transition at that point whose mean Kane energy is 1 eV or more lies 2.18 eV higher.", "Some polarisation reaches 1 per μm at 3.66 eV, and at 3.88 eV all of them do, a spread of 0.22 eV. The first polarisation lies at 5° from c and the last along b, 90° apart.", "Up to 11 eV, the mean ε₂, smoothed by 0.1 eV, has peaks of 2.5 at 5.2 eV, 4.6 at 6.3 eV, 7.5 at 7.4 eV and 5.5 at 8.4 eV."]}, "run_times": {"this_property": ["HSE06 single point with band energies (12 atoms, 30 k-points, bands at 5 k-points): 37 s on 32 vCPUs (Intel Xeon).", "r²SCAN+rVV10 single point with independent-particle optics, 2 runs (12 atoms, 45 k-points): 1.7 min (1 k-point for the optics, 29 empty bands) and 12 min (72 empty bands, k·p interpolation between the k-points) on 4 vCPUs (Intel Xeon).", "Together these used 74 vCPU-minutes."]}}